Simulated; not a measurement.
{"formula": "Li", "space_group": "Im-3m", "property": "sound speeds, the Debye temperature, and rough estimates of the thermal conductivity", "method": {"name": "Christoffel's equation for sound, starting from the crystal as relaxed in BEEF-vdW", "program": "VASP 6.6.1", "run_in": "BEEF-vdW", "by_quantity": ["Debye temperature, longitudinal speed of sound, transverse speed of sound: BEEF-vdW, from the elastic constants"], "in_general": "The elastic constants, from strained cells in the ground state's own method, give the speeds and the Debye temperature. Cahill's model gives the conductivity of a glass, and Slack's formula a rough one for the crystal, with no scattering calculated and the anharmonicity guessed from Poisson's ratio. In our test on 51 measured crystals, with r²SCAN's elastic constants, Slack's was typically off by a factor of 2.6, either way. The ground state's own program gives the stresses. Our own scripts fit the elastic constants to them, and apply the published formulas."}, "values": {"longitudinal_sound_speed_of_a_polycrystal_in_km/s": 6.25, "shear_sound_speed_of_a_polycrystal_in_km/s": 2.92, "Debye_mean_of_the_sound_speeds_in_km/s": 2.98, "highest_sound_speed_in_any_direction_in_km/s": 7.42, "lowest_sound_speed_in_any_direction_in_km/s": 1.35, "acoustic_impedance_of_a_polycrystal_in_MRayl": 3.7, "Debye_temperature_from_the_elastic_constants_in_K": 328, "least_lattice_thermal_conductivity_at_300_K_by_Cahill's_model_in_W/(m_K)": 0.81, "lattice_thermal_conductivity_at_300_K_by_Slack's_formula_in_W/(m_K)": null}, "structure": {"cell": {"a": 3.401}, "sites": [["Li", "2a", 0, 0, 0]], "relaxed_in": "BEEF-vdW", "starting_structure": "a measured one from the Crystallography Open Database"}, "notes_on_the_results": {"notes": ["Sound, from the elastic constants by VASP's BEEF-vdW: in a polycrystal 6.25 km/s lengthwise and 2.92 in shear, from a bulk modulus of 16.2 GPa, a shear modulus of 5.0 GPa and a density of 0.59 g/cm³. Its acoustic impedance is 3.7 MRayl.", "The three waves' speeds in km/s are 5.48, 4.53 and 4.53 along a. Over all directions they range from 1.35 to 7.42.", "Debye temperature: 328 K, from a mean speed of 2.98 km/s, which is over the single crystal's directions and weights the slowest waves most.", "Cahill's model gives 0.81 W/(m K) at 300 K for the conductivity that its lattice would have as a glass, which is roughly the least that it could have.", "In BEEF-vdW it is a metal, whose electrons carry and scatter heat, so Slack's estimate is left out."]}, "run_times": {"this_calculation": ["The learned potential PET-OMat, finite-difference Hessian to precondition DFT's relaxation, 2 runs (1 atom): 1 s each on 4 vCPUs (AMD EPYC).", "VASP, BEEF-vdW relaxation in a fixed cell for the elastic constants, 2 runs (1 atom, 28×28×28 k-mesh, 1 step): 42 to 75 s each on 16 vCPUs.", "Together these used 31 vCPU-minutes."]}}